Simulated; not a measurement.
{"formula": "SrCdMn2F8", "space_group": "Cmmm", "property": "Bader charges", "method": {"name": "r²SCAN+U (U = 1.7 eV on Mn), with Bader's analysis of the density", "program": "our DFT code", "known_error": "In our tests on over 100 crystals, our DFT code's and VASP's mean charges of an element differed by 0.01 e in the median, and by about 0.3 e at most, in perchlorates, where our DFT code's match a calculation with all the electrons."}, "notes": ["A Bader charge is not an oxidation state: in a salt it's usually smaller, and in an alloy it also counts how the atoms share the space.", "Our own script averages the atoms' charges, and gives any maximum of the density on a bond between two like atoms of a non-metal or metalloid to those atoms.", "The remaining notes are on the crystal's structure and ground state.", "In our tests on five chlorides and bromides, the gap in r²SCAN with a U was up to 1.5 eV too narrow. We have tested no fluoride, whose gap may be several eV too narrow.", "r²SCAN+U can choose the wrong magnetic order, or give one to a crystal that really has none."], "structure": {"cell": {"a": 7.18, "b": 7.278, "c": 6.954}, "sites": [["Sr", "2a", 0, 0, 0], ["Cd", "2d", 0, 0, 0.5], ["Mn", "4l", 0, 0.5, 0.257], ["F", "4i", 0, 0.3263, 0], ["F", "4j", 0, 0.3113, 0.5], ["F", "8o", 0.2107, 0, 0.2657]], "relaxed_in": "r²SCAN+U (U = 1.7 eV on Mn)", "starting_structure": "a calculated one from the Alexandria database"}, "values": {"mean_charges_e": {"Sr": 1.72, "Cd": 1.51, "Mn": 1.66, "F": -0.82}, "mean_basin_volumes_Å3": {"Sr": 16.8, "Cd": 14.4, "Mn": 10.7, "F": 16.1}}, "ground_state": {"method": "r²SCAN+U", "program": "our DFT code", "energy_above_hull_meV_per_atom": 65, "magnetic_order": "antiferromagnetic"}, "run_times": {"this_property": ["Our DFT code, r²SCAN+U single point with Bader charges (24 atoms, 128 k-points, spin-polarised): 30 s on 16 vCPUs (Intel Xeon)."]}}